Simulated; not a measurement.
{"formula": "BiMn2O5", "space_group": "Pbam", "property": "relaxed structure and ground state", "method": {"name": "B3LYP", "program": "dft", "in_general": "The crystal is relaxed with density functional theory in a plane-wave PAW code, using B3LYP, a hybrid functional that was fitted to molecules, with a fifth of exact exchange, with spin. DFT starts from a learned potential's guess (PET-MAD or PET-OMat) where that lies near the starting structure, and from the starting structure too where the guess goes far. A few collinear magnetic orders are tried wherever a moment survives, and the relaxation keeps the starting symmetry unless such an order lowers it. All this is at 0 K, for perfectly ordered crystals, without zero-point energy, spin–orbit coupling, a Hubbard U or long-range dispersion forces. Here r²SCAN relaxes each crystal first and searches its magnetic orders. B3LYP then relaxes it again on a coarser k-mesh, and its energy is corrected to the usual mesh by the change that r²SCAN shows between the two. In HSE06, where we tested it, that leaves an error of about 2 meV per atom in an insulator, and up to 20 in a metal. Where both functionals give a crystal no moments and a gap of over 0.15 eV, and r²SCAN shows that the coarser mesh displaces its structure, that is corrected in the same way.", "caveats": ["Spin–orbit coupling, which is left out, may narrow this gap. In our tests on 266 insulators with bismuth, pooled over methods from PBE and r²SCAN to hybrids and G₀W₀, it took 0.45 eV off the gap in the median, and up to 1.7."]}, "caution": "Some of these results are doubtful; see the notes after them.", "structure": {"cell": {"a": 7.725, "b": 8.573, "c": 5.782}, "sites": [["Bi", "4g", 0.1662, 0.3362, 0], ["Mn", "4e", 0, 0, 0.2613], ["Mn", "4h", 0.094, 0.6483, 0.5], ["O", "4f", 0, 0.5, 0.2872], ["O", "4g", 0.15, 0.0555, 0], ["O", "4h", 0.1409, 0.0731, 0.5], ["O", "8i", 0.1122, 0.8012, 0.2554]], "relaxed_in": "B3LYP", "starting_structure": "a measured one from the Crystallography Open Database", "before_relaxation": {"space_group": "Pbam", "cell": {"a": 7.54, "b": 8.534, "c": 5.766}, "sites": [["Bi", "4g", 0.1597, 0.3357, 0], ["Mn", "4e", 0, 0, 0.262], ["Mn", "4h", 0.093, 0.646, 0.5], ["O", "4f", 0, 0.5, 0.281], ["O", "4g", 0.147, 0.075, 0], ["O", "4h", 0.147, 0.082, 0.5], ["O", "8i", 0.114, 0.824, 0.25]]}}, "values": {"volume_Å3_per_atom": 11.97, "density_g_per_cm3": 6.92, "formation_energy_eV_per_atom": -1.764, "band_gap_eV": 3.24, "least_direct_gap_eV": 3.27, "magnetic_order": "antiferromagnetic", "net_spin_moment_μB_per_formula_unit": 0.0, "largest_atomic_spin_moment_μB": 3.25}, "measured": ["Measured at an unlisted temperature: a = 7.540 Å, b = 8.534 Å and c = 5.766 Å (Niizeki and Wachi, Zeitschrift für Kristallographie 127, 173, 1968; COD 9008146). The relaxed volume is 3.2% larger. In the measured cell, the relaxed fractional coordinates put every atom within 0.20 Å of its measured place. One Mn atom's 5 nearest O in the measured crystal lie at a mean of 2.01 Å, and in the relaxed one the same atoms lie at a mean of 1.97 Å. Either the calculation or the measurement may be at fault, since published coordinates are often much less sure than the cell."], "notes_on_the_results": {"notes": ["Relaxed BiMn₂O₅: space group Pbam, 32 atoms in the primitive cell, 11.97 Å³ per atom, 6.92 g/cm³", "Neighbours: Bi has 8 O (6 at 2.28 to 2.53 and 2 at 2.86 Å). Mn1 has 6 O (2 at 1.87, 2 at 1.91 and 2 at 1.96 Å) [MnO₆ octahedron, angles 79 to 98°]. Mn2 has 5 O (2 at 1.91, 2 at 1.93 and 1 at 2.15 Å) [MnO₅ square pyramid]. O1 and O2 have 2 Mn at 1.91 to 1.96 Å (100 to 101° apart) and 2 Bi at 2.36 to 2.53 Å. O3 has 3 Mn (2 at 1.87 and 1 at 2.15 Å, the nearest two 95° apart). O4 has 2 Mn at 1.91 and 1.93 Å (124° apart) and 2 Bi at 2.28 and 2.86 Å. The shortest Mn–Mn distance is 2.76 Å, Bi–Mn 3.30 Å and Bi–Bi 3.81 Å.", "DFT ends in this structure both from the starting structure and from a learned potential's guess. Those two relaxations were in r²SCAN, from whose result B3LYP went on.", "Formation energy: −1.764 eV per atom, from rhombohedral Bi (space group R-3m), antiferromagnetic δ-Mn (space group Im-3m, not its usual form) and O₂ molecules.", "Magnetism: antiferromagnetic, with no net moment. Spins are parallel out to 2.76 Å, and opposed in all of the Mn2–Mn2 pairs at 2.93 Å and in all of the Mn1–Mn1 pairs at 3.02 Å. The moments within atomic spheres, whose radii are about 0.4 of each atom's shortest bond and so grow with it, are Mn1 ±2.50, Mn2 ±3.24 μB. r²SCAN searched the magnetic orders from 45 collinear starts, and its best with opposed spins was then relaxed in B3LYP, as were parallel spins. In B3LYP it lies 19.5 meV per Mn below them. In r²SCAN itself, the best order with opposed spins lies 25 meV per Mn below parallel spins.", "This order shifts atoms by up to 0.01 Å, which is averaged out in the structure above.", "r²SCAN had relaxed the crystal to 11.55 Å³ per atom.", "Band gap (B3LYP): 3.24 eV, indirect. The least direct gap is 3.27 eV. That is in the zone of the magnetic cell, which is twice as large as the crystal's primitive cell and folds its bands. Spin–orbit coupling, which is left out, may narrow this gap. In our tests on 266 insulators with bismuth, pooled over methods from PBE and r²SCAN to hybrids and G₀W₀, it took 0.45 eV off the gap in the median, and up to 1.7. On this structure r²SCAN's gap is 1.75 eV, and its least direct gap is 1.79 eV."]}, "run_times": {"this_calculation": ["The learned potential PET-OMat, first guess at the structure, which DFT may not use (32 atoms): 13 s on 4 vCPUs (AMD EPYC).", "r²SCAN single point, 20 runs (spin-polarised): from 21 s (32 atoms, 12 k-points) to 9.4 min (64 atoms, 64 k-points) on 4 vCPUs, summing to 29 min.", "r²SCAN single point, 40 runs (spin-polarised): from 6 s (32 atoms, 36 k-points, light settings) to 94 s (64 atoms, 75 k-points) on 16 vCPUs, summing to 18 min.", "r²SCAN single point (64 atoms, 64 k-points, spin-polarised): 4 s on one H100 GPU.", "r²SCAN relaxation, 2 runs (32 atoms, spin-polarised, 7 steps): 18 s (24 k-points) and 21 s (48 k-points) on 16 vCPUs (AMD EPYC).", "r²SCAN relaxation, 4 runs (spin-polarised): from 77 s (32 atoms, 24 k-points, 7 steps) to 2.3 min (32 atoms, 24 k-points, 6 steps) on 4 vCPUs (Intel Xeon), summing to 7.9 min.", "r²SCAN relaxation (64 atoms, 18 k-points, spin-polarised, 8 steps): 5 s on one H100 GPU.", "B3LYP single point (64 atoms, 6 k-points, spin-polarised): 97 s on 32 vCPUs (AMD EPYC).", "B3LYP single point (32 atoms, 12 k-points, spin-polarised): 81 s on 16 vCPUs (Intel Xeon).", "PBEsol+U single point, 8 runs (spin-polarised): from 11 s to 18 s (both of those: 32 atoms, 8 k-points) on 4 vCPUs (AMD EPYC), summing to 2.1 min.", "PBEsol+U search for the lowest filling of the orbitals, 2 runs (spin-polarised, light settings): 22 s (32 atoms, 8 k-points) and 57 s (64 atoms, 4 k-points) on 4 vCPUs (AMD EPYC).", "B3LYP single point (64 atoms, 6 k-points, spin-polarised): 7.9 min on 32 vCPUs (AMD EPYC).", "B3LYP single point (32 atoms, 12 k-points, spin-polarised): 8.2 min on 16 vCPUs (Intel Xeon).", "B3LYP relaxation (64 atoms, 6 k-points, spin-polarised, 8 steps): 3.9 min on 32 vCPUs (AMD EPYC).", "B3LYP relaxation (32 atoms, 12 k-points, spin-polarised, 7 steps): 3.7 min on 16 vCPUs (AMD EPYC).", "r²SCAN single point with band energies, 2 runs (64 atoms, 75 k-points, spin-polarised): 2.2 min (bands at 19 k-points) and 2.9 min (bands at 41 k-points) on 16 vCPUs (AMD EPYC).", "B3LYP single point with band energies (64 atoms, 8 k-points, bands at 3 k-points, spin-polarised): 4.7 min on 32 vCPUs (Intel Xeon).", "Together these used 22 vCPU-hours and 9 s of an H100."]}}